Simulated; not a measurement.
{"formula": "HgIn2Te4", "space_group": "I-42m", "property": "relaxed structure and ground state", "method": {"name": "LAK", "program": "VASP 6.6.1", "in_general": "The crystal is relaxed with density functional theory in VASP, a plane-wave PAW code, using LAK, a meta-GGA functional, with spin. DFT starts from a learned potential's guess (PET-MAD or PET-OMat) where that lies near the starting structure, and from the starting structure too where the guess goes far. A few collinear magnetic orders are tried wherever a moment survives, and the relaxation keeps the starting symmetry unless such an order lowers it. All this is at 0 K, for perfectly ordered crystals, without zero-point energy, spin–orbit coupling, a Hubbard U or long-range dispersion forces. VASP gives the energies, forces and stresses, and our own optimiser moves the atoms and the cell, with the stress corrected for the finite cutoff.", "caveats": ["Spin–orbit coupling, which is left out, may narrow this gap. In our tests on 257 tellurides, pooled over methods from PBE and r²SCAN to hybrids and G₀W₀, it took 0.2 eV off the gap in the median, and up to 0.6.", "Two orderings of Hg and In have been reported. This is the one in I-42m, and the one in I-4 is calculated apart."]}, "values": {"volume_Å3_per_atom": 38.45, "density_g_per_cm3": 5.8, "formation_energy_eV_per_atom": -0.387, "band_gap_eV": 0.84, "least_direct_gap_eV": 0.84, "magnetic_order": "none"}, "structure": {"cell": {"a": 6.401, "c": 13.134}, "sites": [["Hg", "2a", 0, 0, 0], ["In", "4d", 0, 0.5, 0.25], ["Te", "8i", 0.2751, 0.2751, 0.1163]], "relaxed_in": "LAK", "starting_structure": "a guess, made by ordering Hg and In as in a defect stannite, in the cell of an entry of the Crystallography Open Database", "before_relaxation": {"space_group": "I-42m", "cell": {"a": 6.186, "c": 12.37}, "sites": [["Hg", "2a", 0, 0, 0], ["In", "4d", 0, 0.5, 0.25], ["Te", "8i", 0.273, 0.273, 0.113]]}}, "notes_on_the_results": {"notes": ["Relaxed HgIn₂Te₄: space group I-42m, 7 atoms in the primitive cell, 38.45 Å³ per atom, 5.80 g/cm³", "Neighbours: Hg has 4 Te at 2.92 Å [HgTe₄ tetrahedron, angles 106 to 117°]. In has 4 Te at 2.87 Å [InTe₄ tetrahedron, angles 105 to 112°]. Te has 2 In at 2.87 Å and 1 Hg at 2.92 Å.", "Formation energy: −0.387 eV per atom, from fcc Hg (space group Fm-3m, not its usual form), tetragonal In (space group I4/mmm) and trigonal Te (space group P3_121).", "Magnetism: no moments survive from a start with parallel spins.", "Band gap (LAK): 0.84 eV, direct, at Γ. Spin–orbit coupling, which is left out, may narrow this gap. In our tests on 257 tellurides, pooled over methods from PBE and r²SCAN to hybrids and G₀W₀, it took 0.2 eV off the gap in the median, and up to 0.6."]}, "run_times": {"this_calculation": ["The learned potential PET-MAD, first guess at the structure, which DFT may not use (7 atoms): 16 s on 4 vCPUs (AMD EPYC).", "VASP, LAK single point, 2 runs (7 atoms): 89 s (16 k-points, spin-polarised, light settings) and 2.7 min (128 k-points) on 4 vCPUs (Intel Xeon).", "The learned potential PET-OMat, finite-difference Hessian to precondition DFT's relaxation, 3 runs (7 atoms): 8 to 12 s each on 4 vCPUs (AMD EPYC), summing to 29 s.", "VASP, LAK relaxation, 3 runs (7 atoms): from 4.5 min (16 k-points, 5 steps) to 5.7 min (75 k-points, 3 steps) on 4 vCPUs (Intel Xeon), summing to 15 min.", "VASP, LAK single point with band energies (7 atoms, 75 k-points, bands at 68 k-points): 7.2 min on 4 vCPUs (Intel Xeon).", "Together these used 1.8 vCPU-hours."]}}